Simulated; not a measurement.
{"formula": "ZrPdGa", "space_group": "P-6m2", "property": "orbital make-up of the electronic states", "method": {"name": "r²SCAN, with Löwdin's projections of the states", "program": "our DFT code", "known_error": "In our tests on 61 crystals, our DFT code and VASP agreed within 0.05 eV on a centre and 1 point on a share nine times in ten, but another choice of orbitals often changes a share by 10 to 60% of itself, and typically moves a centre by 0.1 eV, or by 0.3 for an early metal's d and 0.7 for a metal's p."}, "notes": ["Our DFT code projects the states on free atoms' orbitals, made orthogonal by Löwdin's method, and our own script averages over energy, so counts and shares are approximate.", "A shell's centre is the mean energy of the middle 80% of its filled states, over all its element's atoms, and its marks are the means around their 10% and 90% points. Its count includes its share of the bonds, so a formally empty shell has one too.", "Energies are from the Fermi level, and states are counted down to −12 eV, or −17 for Zr 4d, Ga 4s and Ga 4p. A shell may have gaps between its marks, so its centre is a mean and needn't be a level. Weight in a distant band can pull a mark far out, and the centre too.", "Densities of states are of both spins, and are converged to about 5%, except beside narrow peaks and in dips. Those at the Fermi level are averaged over about 0.1 eV, so beside a steep edge they take in its tail.", "The rest of the states lies in shells that aren't named, such as most elements' outer s, or in no orbital, as between the atoms. Most metals' empty p shells aren't projected on, so their neighbours' counts and shares take in part of that weight."], "caution": "The crystal's structure or ground state is in some doubt; see the notes after the results.", "values": {"filled_shells": {"Zr 4d": {"electrons_per_atom": 2.9, "centre_eV": -2.22, "lower_mark_eV": -5.6, "upper_mark_eV": -0.4}, "Pd 4d": {"electrons_per_atom": 9.2, "centre_eV": -3.55, "lower_mark_eV": -4.7, "upper_mark_eV": -2.0}, "Ga 4s": {"electrons_per_atom": 1.2, "centre_eV": -6.65, "lower_mark_eV": -8.4, "upper_mark_eV": -2.0}, "Ga 4p": {"electrons_per_atom": 2.4, "centre_eV": -2.64, "lower_mark_eV": -5.6, "upper_mark_eV": -0.5}}, "states_at_the_fermi_level_per_eV_per_atom": 0.63, "mean_states_per_eV_per_atom_in_ranges_from_the_fermi_level": {"−1.5 to 0 eV": 0.7, "−0.3 to 0 eV": 0.54, "0 to 0.3 eV": 0.6, "0 to 1.5 eV": 0.5}, "shares_at_the_fermi_level_percent": {"Zr 4d": 53, "Ga 4p": 22, "Pd 4d": 16, "Ga 4s": 2, "the rest": 7}, "states_at_the_fermi_level_per_eV_per_atom_of_its_element": {"Zr 4d": 0.99, "Pd 4d": 0.3, "Ga 4s": 0.035, "Ga 4p": 0.42}}, "structure": {"cell": {"a": 4.405, "c": 3.1}, "sites": [["Zr", "1a", 0, 0, 0], ["Pd", "1d", "1/3", "2/3", 0.5], ["Ga", "1f", "2/3", "1/3", 0.5]], "relaxed_in": "r²SCAN", "starting_structure": "a calculated one, made by putting other elements into a structure from the Materials Project or the Crystallography Open Database and relaxing it with the learned potential PET-OMat"}, "ground_state": {"method": "r²SCAN", "program": "our DFT code", "energy_above_hull_meV_per_atom": 60, "magnetic_order": "antiferromagnetic", "kind_of_order_is_decided_in_this_method": false}, "notes_on_the_results": {"notes": ["Within 1.5 eV of the Fermi level the density of states, per eV and atom and averaged over about 0.1 eV, is highest (0.83) at −1.15 eV. It stays above half of that from −1.88 to +0.72 eV, which reaches beyond those 1.5 eV. Within 1.5 eV of the Fermi level it is lowest (0.34) at +0.90 eV.", "The remaining notes are on the crystal's structure and ground state.", "The crystal lies 60 meV per atom above another structure of this formula, one built by analogy with a form of HfPdGe, in space group P2_1/m.", "The magnetic order is undecided, since the lowest states are too close to rank with confidence. DFT often gives a metal weak moments that the real one lacks, so this one's may not be real."]}, "run_times": {"this_property": ["Our DFT code, r²SCAN single point with density of states, 2 runs (6 atoms, 440 k-points, 2,835-point k-mesh for the density of states, spin-polarised): 38 to 57 s each on 16 vCPUs (Intel Xeon)."]}}